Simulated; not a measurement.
{"formula": "ScCoRuP2", "space_group": "I-4m2", "property": "optical response and colour of a metal", "method": {"name": "r²SCAN", "program": "dft", "known_error": "In our tests on 21 metals, its reflectance near 633 nm missed the measured one by 4 percentage points in the median, but by 19 to 28 in copper, TiN and AuAl₂, and in an earlier test by 38 in VN."}, "notes": ["The spectrum is that of independent particles, without local fields or spin–orbit coupling. The free electrons' damping isn't calculated, but taken as 0.1 eV. The transitions between bands are smeared by 0.1 eV, and their lifetimes, which would smooth peaks and dips, are left out.", "A reflectance is a flat surface's at normal incidence, and the colour is that of its mirror reflection in daylight. They and ε are means over polarisations. The film is free-standing and has that mean ε, and the sunlight is AM1.5G. The sphere is far smaller than the wavelength, and a value for a range is a mean over photon energy.", "The lowest plasmon is taken as the first energy at which ε₁ rises through zero with an ε₂ under 2, or under 5 if that zero is sharp. The strongest peak of energy loss can lie far higher. Over 8 eV ε₁ often grazes zero, so the plasmon can be many eV wide, and another zero could have counted. Its energy hasn't been tested against measurement.", "The remaining notes are on the crystal's structure and ground state.", "r²SCAN puts the magnetic metals Cr, Fe and Co too low in energy beside many of their compounds, so one that has been made can seem unstable, most of all where that element is among its competing phases."], "structure": {"cell": {"a": 3.801, "c": 9.412}, "sites": [["Sc", "2a", 0, 0, 0], ["Co", "2c", 0, 0.5, 0.25], ["Ru", "2d", 0, 0.5, 0.75], ["P", "4e", 0, 0, 0.3818]], "relaxed_in": "r²SCAN", "starting_structure": "a calculated one from the Alexandria database"}, "values": {"unscreened_plasma_energy_of_free_electrons_eV": 4.21, "least_unscreened_plasma_energy_over_polarisations_eV": 3.65, "polarisation_of_plasmon_and_onset": "along c", "lowest_plasmon_eV": 21.69, "interband_onset_eV": null, "reflectance_percent": {"450 nm": 43, "550 nm": 46, "633 nm": 49, "650 nm": 49}, "permittivity_at_633_nm": {"ε1": 2.1, "ε2": 17}, "interband_ε2": {"0.5 eV": 29, "0.75 eV": 31, "1 eV": 37, "1.25 eV": 29, "1.5 eV": 23, "2 eV": 16, "3 eV": 12, "5 eV": 8.8}, "colour_CIELAB": {"L*": 74, "a*": 0, "b*": 3, "C*": 3}, "sunlight_absorbed_by_an_opaque_piece_percent": 46, "daylight_through_a_10_nm_film_percent": 28, "width_of_hyperbolic_range_eV": 0.0, "absorption_of_a_small_sphere_in_water_um2_per_um3": {"400 to 700 nm": 16, "700 to 1350 nm": 5.6}, "mean_interband_ε2_from_800_to_2500_nm": 30}, "ground_state": {"method": "r²SCAN", "program": "dft", "energy_above_hull_meV_per_atom": 62, "magnetic_order": "none"}, "notes_on_the_results": {"notes": ["The free electrons' plasma energy is 4.21 eV (3.6 across c and 5.2 along c). The plasmon is given for light polarised along c, where the crystal conducts best. That polarisation's ε₁ first rises through zero at 2.02 eV, but with an ε₂ of 11 that is too damped to count as a plasmon. The lowest zero that is sharp, or has little loss, is the plasmon at 21.69 eV.", "Up to 8 eV, the mean ε₂ of the transitions between bands has local peaks of 37 at 1.0 eV, 14 at 4.1 eV and 9.3 at 7.2 eV. For light polarised along c, the ε₂ of the transitions between bands is already over 1 at 0.3 eV, the lowest energy that is looked at, so no onset is given. A clear window, in which it stays under 1 just above the plasmon, is looked for only where the plasmon lies under 5 eV.", "At 633 nm, by axis, ε is 3.3 + 20i across c and −0.52 + 11i along c. Depending on the polarisation, it reflects 51% across c and 45% along c, a contrast of 6 points.", "The absorption of a small sphere of it in water has no strong, clear peak between 0.5 and 5 eV, but rises to 50 μm² per μm³ by 5 eV. The sphere's plasmon needs ε₁ near −3.5 and a small ε₂.", "From 0.58 eV to 2.02 eV, ε₁ is negative for one polarisation and positive for another, and that is the widest of several such stretches. But to count as hyperbolic it has to be larger in size than ε₂ in both, and no such range is 0.05 eV wide. Within that stretch it comes nearest at 0.76 eV, where ε is 15 + 30i across c and −23 + 46i along c."]}, "run_times": {"this_property": ["r²SCAN single point with independent-particle optics (5 atoms, 864 k-points, 65 bands, k·p interpolation between the k-points): 44 s on 4 vCPUs (AMD EPYC)."]}}